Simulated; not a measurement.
{"formula": "ZrFeCo", "space_group": "Imma", "property": "Bader charges", "method": {"name": "r²SCAN, with Bader's analysis of the density", "program": "our DFT code", "known_error": "In our tests on over 100 crystals, our DFT code's and VASP's mean charges of an element differed by 0.01 e in the median, and by about 0.3 e at most, in perchlorates, where our DFT code's match a calculation with all the electrons."}, "notes": ["A Bader charge is not an oxidation state: in a salt it's usually smaller, and in an alloy it also counts how the atoms share the space.", "Our own script averages the atoms' charges, and gives any maximum of the density on a bond between two like atoms of a non-metal or metalloid to those atoms.", "Electrons between the atoms, as in an electride, count as an atom's unless the density has a maximum there.", "The remaining notes are on the crystal's structure and ground state.", "r²SCAN puts the magnetic metals Cr, Fe and Co too low in energy beside many of their compounds, so one that has been made can seem unstable, most of all where that element is among its competing phases.", "r²SCAN can give a metal moments that are too large, or that the real one lacks, and can choose the wrong order."], "values": {"mean_charges_e": {"Zr": 1.37, "Fe": -0.49, "Co": -0.88}, "mean_basin_volumes_Å3": {"Zr": 14.1, "Fe": 14.2, "Co": 15.0}}, "structure": {"cell": {"a": 4.907, "b": 5.125, "c": 6.894}, "sites": [["Zr", "4e", 0, 0.25, 0.6227], ["Fe", "4c", 0.25, 0.25, 0.25], ["Co", "4a", 0, 0, 0]], "relaxed_in": "r²SCAN", "starting_structure": "a calculated one from the Materials Project"}, "ground_state": {"method": "r²SCAN", "program": "our DFT code", "energy_above_hull_meV_per_atom": 47, "magnetic_order": "ferrimagnetic"}, "run_times": {"this_property": ["Our DFT code, r²SCAN single point with Bader charges (6 atoms, 10×10×10 k-mesh, spin-polarised): 39 s on 4 vCPUs (AMD EPYC)."]}}